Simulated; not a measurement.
{"formula": "CsKAs2P", "space_group": "Fmmm", "property": "Bader charges", "method": {"name": "r²SCAN+rVV10, with Bader's analysis of the density", "program": "our DFT code", "known_error": "In our tests on over 100 crystals, our DFT code's and VASP's mean charges of an element differed by 0.01 e in the median, and by about 0.3 e at most, in perchlorates, where our DFT code's match a calculation with all the electrons."}, "notes": ["A Bader charge is not an oxidation state: in a salt it's usually smaller, and in an alloy it also counts how the atoms share the space.", "Our own script averages the atoms' charges, and gives any maximum of the density on a bond between two like atoms of a non-metal or metalloid to those atoms."], "caution": "The crystal's structure or ground state is in some doubt; see the notes after the results.", "structure": {"cell": {"a": 8.434, "b": 9.911, "c": 16.138}, "sites": [["Cs", "8f", 0.25, 0.25, 0.25], ["K", "8h", 0, 0.2462, 0], ["As", "16n", 0.237, 0, 0.4258], ["P", "8i", 0, 0, 0.3586]], "relaxed_in": "r²SCAN+rVV10", "starting_structure": "a calculated one from the Open Quantum Materials Database"}, "values": {"mean_charges_e": {"Cs": 0.76, "K": 0.78, "As": -0.44, "P": -0.66}, "mean_basin_volumes_Å3": {"Cs": 41.0, "K": 21.9, "As": 35.9, "P": 33.3}}, "ground_state": {"method": "r²SCAN+rVV10", "program": "our DFT code", "energy_above_hull_meV_per_atom": 19, "magnetic_order": "none"}, "notes_on_the_results": {"notes": ["The remaining notes are on the crystal's structure and ground state.", "At its size, the gap in r²SCAN+rVV10 is typically 20 to 40% too narrow, by our tests, and can be under half the real one."]}, "run_times": {"this_property": ["Our DFT code, r²SCAN+rVV10 single point with Bader charges (10 atoms, 128 k-points): 36 s on 4 vCPUs (Intel Xeon)."]}}